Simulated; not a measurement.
{"formula": "PtGeTe", "space_group": "P2_13", "property": "refractive index and optical absorption", "method": {"name": "r²SCAN by independent particles, moved to HSE06's gap, without excitons, local fields, phonons or spin–orbit coupling", "program": "dft", "known_error": "In our tests on 54 crystals with direct gaps over 1.2 eV, it missed the refractive index measured below the gap by 3% on average, while Abbe numbers were about a quarter too high, and absorption near the edge was often only half the measured."}, "notes": ["If p, d or f levels of Pt and Te form a band edge, spin–orbit coupling mixes them, which can brighten a weak or forbidden transition, though not one that parity forbids.", "The onsets share the error of HSE06's gap. In our tests on nine compounds of Pd, Pt or Ir without moments, none an oxide, fluoride or chloride, HSE06 missed the measured gap by 0.3 eV on average, either way.", "Coordinates of k are in the reciprocal axes of the conventional cell."], "caution": "Some of these results are doubtful; see the notes after them.", "structure": {"cell": {"a": 6.296}, "sites": [["Pt", "4a", 0.0145, 0.0145, 0.0145], ["Ge", "4a", 0.6214, 0.6214, 0.6214], ["Te", "4a", 0.3768, 0.3768, 0.3768]], "relaxed_in": "r²SCAN", "starting_structure": "a calculated one from the Materials Project"}, "values": {"refractive_index_at_long_wavelengths": 4.98, "electronic_permittivity": 24.8, "refractive_index_at_589_nm": 5.06, "abbe_number": null, "onset_of_direct_absorption_at_1_per_μm_eV": 0.9, "onset_above_band_gap_eV": 0.39, "onset_of_direct_absorption_at_10_per_μm_eV": 1.18, "direct_absorption_at_589_nm_per_μm": 56, "efficiency_of_an_ideal_solar_cell_0.5_μm_thick_by_direct_absorption_percent": 11.3}, "ground_state": {"method": "r²SCAN", "program": "dft", "energy_above_hull_meV_per_atom": 29, "magnetic_order": "none"}, "notes_on_the_results": {"notes": ["Every transition is moved up by 0.14 eV, which makes the least direct gap 0.87 eV, as in HSE06. The band gap in HSE06 is 0.50 eV, and without phonons nothing is absorbed between the two.", "The transition across r²SCAN's least direct gap, at a point near k = (0.22, 0, 0), is weak: its Kane energy 2|p|²/m is 0.24 eV, as a mean over polarisations. The first transition at that point whose mean Kane energy is 1 eV or more lies 0.81 eV higher.", "Up to 8 eV, the mean ε₂, smoothed by 0.1 eV, has peaks of 28 at 1.9 eV and 30 at 2.7 eV.", "Light of 589 nm lies above the direct gap, so the index there is the real part of a complex one, which we haven't tested and which can change fast with the wavelength. The index doesn't rise from 656 nm to 486, where it is 5.88 and 4.92, so it has no Abbe number.", "Sunlight (AM1.5G) offers 66.7 mA/cm² above the band gap of 0.50 eV, of which a film 500 nm thick on a mirror, with no reflection at its front, absorbs 51.5 by direct transitions. With only the radiative loss of a perfect absorber with that gap, a film's efficiency would be 11.3%.", "The remaining notes are on the crystal's structure and ground state.", "The crystal lies 29 meV per atom above another structure of this formula, one built by analogy with a form of PtSiTe, in space group Pbca.", "Without spin–orbit coupling, a narrow gap in r²SCAN of a compound of Sb, Te, Hg or Tl can be too wide as well as too narrow."]}, "run_times": {"this_property": ["HSE06 single point with band energies (12 atoms, 54 k-points, bands at 4 k-points): 47 s on 16 vCPUs (AMD EPYC).", "HSE06 single point (12 atoms, 54 k-points): 35 s on 16 vCPUs (AMD EPYC).", "r²SCAN single point with independent-particle optics (12 atoms, 128 k-points, 164 bands, k·p interpolation between the k-points): 98 s on 4 vCPUs (Intel Xeon).", "r²SCAN single point with independent-particle optics (12 atoms, 128 k-points, 1 k-point for the optics, 38 empty bands): 42 s on 4 vCPUs (Intel Xeon).", "Together these used 31 vCPU-minutes."]}}